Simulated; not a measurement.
{"material": "amorphous Hf₉₀Ge₅Te₅ oxide", "nominal_atomic_percent": {"Ge": 1.67, "Hf": 30.0, "O": 66.67, "Te": 1.67}, "how_its_cells_were_made": "The learned potential PET-MAD-S 1.6 cooled 6 melts of about 100 atoms (starting temperature 4100 to 4500 K) at 90 to 99 K/ps, with its pressure corrected to DFT's, to 45% of their starting temperature, and then to 300 K in a few ps. VASP, in r²SCAN+rVV10 without spin, then relaxed each glass's atoms and volume at 0 K. Springs kept the hot anions from pairing. So fast a quench leaves more disorder than a real glass has, and the composition may really crystallise or unmix.", "cell": "Number 5 of 6. One cell's values scatter about the glass's.", "atoms_in_the_cell": {"Ge": 1, "Hf": 30, "O": 66, "Te": 2}, "structure": {"method": "A learned potential's quench, last relaxed in r²SCAN+rVV10 by our DFT code.", "cubic_cell_side_angstrom": 10.662, "positions_angstrom": {"Ge": [[2.29, 2.71, 6.17]], "Hf": [[9.0, 1.28, 9.27], [4.01, 5.19, 0.18], [7.42, 4.11, 0.21], [5.42, 4.54, 2.98], [6.97, 7.05, 8.06], [7.15, 1.8, 2.98], [9.99, 8.81, 4.11], [9.83, 4.41, 2.62], [1.32, 6.77, 1.19], [2.25, 9.87, 3.08], [5.72, 0.32, 7.92], [5.19, 6.54, 5.52], [2.4, 9.0, 6.43], [2.13, 6.4, 4.26], [10.18, 1.13, 2.18], [9.69, 5.7, 6.25], [2.14, 3.13, 2.83], [4.59, 3.41, 8.18], [9.75, 6.53, 9.65], [4.52, 1.03, 4.65], [8.36, 7.25, 1.81], [3.57, 0.48, 10.64], [4.75, 8.01, 1.9], [6.93, 3.78, 5.99], [0.52, 9.95, 10.23], [7.14, 9.34, 10.25], [6.78, 9.31, 4.59], [9.33, 9.27, 7.12], [2.13, 5.82, 7.57], [4.11, 8.22, 9.04]], "O": [[1.07, 5.56, 5.81], [9.51, 0.38, 0.44], [3.85, 9.86, 1.66], [8.75, 2.78, 1.97], [7.89, 5.72, 9.69], [1.19, 5.25, 2.81], [3.14, 7.04, 5.94], [5.59, 4.07, 9.91], [7.14, 0.66, 9.59], [2.3, 7.72, 8.16], [4.0, 5.72, 3.95], [1.95, 5.15, 0.2], [7.87, 5.27, 1.94], [9.57, 9.88, 9.03], [0.52, 1.38, 9.43], [5.91, 0.21, 3.37], [3.23, 10.08, 4.85], [10.08, 5.72, 0.87], [6.02, 7.61, 9.78], [3.5, 7.27, 0.21], [0.62, 2.91, 1.21], [5.08, 9.89, 9.96], [0.17, 2.75, 3.53], [6.25, 3.12, 1.67], [2.47, 9.95, 9.65], [3.68, 4.04, 1.92], [8.53, 0.33, 2.91], [9.33, 3.51, 6.47], [7.12, 9.23, 8.12], [2.48, 3.7, 7.6], [9.01, 0.93, 7.25], [5.21, 8.06, 3.87], [6.3, 2.42, 7.42], [8.64, 9.9, 5.32], [9.03, 7.42, 7.98], [9.4, 5.24, 4.31], [7.7, 5.4, 6.94], [1.33, 0.05, 1.29], [9.82, 7.63, 5.71], [5.09, 4.58, 6.57], [3.65, 5.27, 8.87], [4.43, 1.47, 9.0], [0.23, 5.6, 8.23], [2.59, 7.72, 2.55], [5.46, 2.78, 4.15], [1.38, 8.35, 4.56], [4.07, 9.64, 7.52], [6.64, 8.61, 1.47], [5.02, 7.05, 7.57], [8.8, 3.13, 9.88], [8.12, 8.15, 3.53], [8.68, 8.07, 0.02], [6.76, 7.8, 5.95], [0.38, 10.52, 3.61], [10.35, 7.77, 2.36], [0.59, 7.89, 10.35], [5.89, 0.06, 5.89], [2.96, 1.31, 3.15], [7.86, 2.45, 4.72], [0.89, 1.77, 6.42], [5.36, 6.02, 1.51], [0.61, 9.62, 6.89], [2.81, 2.49, 10.55], [3.81, 1.85, 6.39], [2.53, 3.61, 4.7], [6.49, 5.25, 4.53]], "Te": [[1.12, 3.13, 10.04], [9.73, 1.82, 5.66]]}}, "density": {"method": "The volume that VASP's r²SCAN+rVV10 gave after the learned potential's quench.", "known_error": "It was 4% from the measured density (root mean square) in 45 oxide glasses and dense films.", "g_per_cm3": 9.23}, "thermal_conductivity": {"method": "Calculated by the harmonic theory of Allen and Feldman, in r²SCAN+rVV10 without spin, by our plane-wave PAW DFT code. That relaxed the cell's atoms again at its volume, to 0.003 eV/Å, and found its force constants by perturbation theory, at 500 eV and Γ. They were interpolated to 4×4×4 wavevectors, with the long-ranged forces of the Born charges. A mode's diffusivity sums its couplings to the others by the heat flux, and we gave that sum's delta function a Gaussian's standard deviation of 1.1 meV, which is four spacings of the lower half of the modes. The modes have Bose–Einstein statistics, and the structure is frozen at every temperature. Anharmonicity, the long free paths of sound waves, any electrons' heat and a film's interfaces are left out.", "known_error": "It usually reads low, and it failed its check on films. For about 55 bulk oxide glasses at room temperature, it gave a median 0.8 of the measured value, and 0.65 to 1.1 for eight in ten. About a quarter of those were measured as diffusivities, which we multiplied by our own heat capacities. For 19 oxide and nitride films the median was 0.8 too, but that range was 0.5 to 1.6, and it predicted the changes between one laboratory's films no better than assuming none. In–Zn and In–Ga–Zn oxides read 0.45 to 0.75, and no oxide of Hf or Zr could be checked. Other temperatures are nearly unchecked, and the cold values can be much lower still, as Si₃N₄'s was at 100 K.", "at_300_k_w_per_m_k": 0.819, "along_x_y_and_z_at_300_k_w_per_m_k": [0.818, 0.788, 0.849], "by_temperature_w_per_m_k": {"100 K": 0.4, "150 K": 0.551, "200 K": 0.669, "250 K": 0.756, "300 K": 0.819, "400 K": 0.897, "500 K": 0.941, "600 K": 0.967}}, "dielectric_response": {"method": "Perturbation theory in r²SCAN+rVV10 by our DFT code, on a shifted 2×2×2 mesh, with the ions' part from the harmonic modes at Γ. One soft mode can dominate that part in a cell.", "known_error": "These weren't themselves checked against measurements. In 356 oxide cells both constants were a median 2% above those of a method in VASP, whose static constant erred by about 25% against measured oxides. That one was 1.6 to 1.8 times too high for five of nine films with much La or Zr, and only 0.4 to 0.6 of the four highest measured constants, those of Nb₂O₅, SrTa₂O₆, LaLuO₃ and a bismuth borate.", "electronic_dielectric_constant": 4.47, "static_dielectric_constant": 20.6, "mean_born_charges_e": {"Ge": 3.59, "Hf": 5.04, "O": -2.49, "Te": 4.69}}, "run_times": ["r²SCAN+rVV10 relaxation, perturbation theory with a field and Allen–Feldman sums in our DFT code (99 atoms): 879 s on 16 vCPUs (AMD EPYC)."]}